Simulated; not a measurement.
{"formula": "Ho3CuGeS7", "space_group": "P6_3", "property": "elastic stiffness", "method": {"name": "r²SCAN, from the stresses under strains of about 1% with the atoms relaxed, at 0 K", "program": "our DFT code", "known_error": "In our tests of r²SCAN on semiconductors and insulators without moments, the bulk modulus was typically 6% from the measured one (167 crystals), and the shear modulus 4%, mostly too high (57)."}, "notes": ["The constants are the independent ones, in Voigt's notation, with x along a and y in the plane of a and b.", "The first three moduli are a polycrystal's, as Hill's means of Reuss's and Voigt's bounds, and they give the sound speeds and the Debye temperature. The hydrostatic bulk modulus is a single crystal's, in the limit of zero pressure. The minimum conductivity is Cahill's estimate of what vibrations alone would carry in the same solid fully disordered, at high temperature, and isn't the crystal's.", "An elastically stable crystal can still have unstable vibrations.", "With 4f held in the core, any softening from those electrons' order or their response to a strain is left out. In our tests on 19 such crystals of trivalent lanthanides, eight of them elements, the bulk modulus was typically 4% from the measured one.", "The remaining notes are on the crystal's structure and ground state.", "Ho is calculated as trivalent, with its 4f electrons held in the core, so their moment and levels are left out. Its PAW file is pslibrary's, regenerated with an added f projector that was set by agreement with VASP.", "r²SCAN puts Cu's and Ag's filled d levels too high, so such a compound's gap is typically 0.6 to 1.1 eV too narrow, and can close."], "values": {"bulk_modulus_GPa": 67.5, "shear_modulus_GPa": 33.4, "young_modulus_GPa": 85.9, "poisson_ratio": 0.29, "elastically_stable": true, "elastic_constants_GPa": {"C11": 134, "C12": 43.1, "C13": 55.8, "C33": 65.9, "C44": 41.1}, "density_g_per_cm3": 5.87, "hydrostatic_bulk_modulus_GPa": 63.5, "bulk_modulus_bounds_GPa": [63.5, 71.5], "shear_modulus_bounds_GPa": [29.2, 37.5], "universal_anisotropy_index": 1.5, "bulk_over_shear_modulus": 2.02, "young_moduli_along_x_y_z_GPa": [86.8, 86.8, 30.8], "linear_compressibilities_along_x_y_z_per_TPa": [1.85, 1.85, 12.0], "longitudinal_sound_speed_km_per_s": 4.37, "transverse_sound_speed_km_per_s": 2.38, "mean_sound_speed_km_per_s": 2.66, "debye_temperature_K": 291, "minimum_lattice_thermal_conductivity_W_per_m_K": 0.69}, "structure": {"cell": {"a": 9.761, "c": 5.861}, "sites": [["Ho", "6c", 0.1385, 0.3588, 0], ["Cu", "2a", 0, 0, 0.4235], ["Ge", "2b", "1/3", "2/3", 0.5808], ["S", "2b", "1/3", "2/3", 0.2062], ["S", "6c", 0.0971, 0.5751, 0.7412], ["S", "6c", 0.1042, 0.2598, 0.4477]], "relaxed_in": "r²SCAN", "starting_structure": "a calculated one from the Materials Project"}, "ground_state": {"method": "r²SCAN", "program": "our DFT code", "energy_above_hull_meV_per_atom": 0, "magnetic_order_without_4f_moments": "none"}, "run_times": {"this_property": ["Our DFT code, r²SCAN relaxation in a fixed cell for the elastic constants, 5 runs (24 atoms, 45 k-points): from 14 s (1 step) to 65 s (5 steps) on 16 vCPUs (AMD EPYC), summing to 2.8 min."]}}